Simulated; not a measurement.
{"formula": "CdIn2Se4", "space_group": "I-42m", "property": "phonon spectrum", "method": {"name": "harmonic phonons by finite displacements in r²SCAN+rVV10", "program": "The DFT code for the forces and phonopy 4.13 for the interpolation, with our own scripts for the force constants and sums", "known_error": "In our tests of r²SCAN on insulators without moments, the highest optical frequency at Γ, without any longitudinal shift, was typically 1.3% from the measured one (91 crystals) and the entropy at 298 K 1.2% (62), with nine in ten within about 6 and 4%, but one soft polar mode was 30% too low."}, "notes": ["The force constants are from frozen waves at 4 distinct wavevectors, on a superlattice that is at least 11 Å across.", "The LO–TO splitting is from Born charges and ε∞ found by perturbation theory with r²SCAN.", "The optical frequencies at Γ are without the shift of the longitudinal modes.", "The sums over the modes are given whether or not the crystal survives to each temperature, and leave out anharmonicity and thermal expansion.", "An instability between the calculated wavevectors could be missed, as could a weak one to a uniform strain.", "The Debye temperature is that of a Debye spectrum with the same mean frequency, and can lie far from the usual one, which rests on the sound waves.", "The dispersion's lines are in the reciprocal axes of the conventional cell, and run from Γ up to the wave that doubles the primitive cell. A point with * is interpolated, which is least sure for the lowest branches, and can make a real mode imaginary. At ζ = 0 the longitudinal modes have their shift for that direction.", "Wavevectors q are in the reciprocal axes of the conventional cell.", "The remaining notes are on the crystal's structure and ground state.", "The gap in r²SCAN+rVV10 is typically 20 to 30% too narrow, by our tests."], "structure": {"cell": {"a": 5.789, "c": 11.852}, "sites": [["Cd", "2a", 0, 0, 0], ["In", "4d", 0, 0.5, 0.25], ["Se", "8i", 0.2226, 0.2226, 0.3845]], "relaxed_in": "r²SCAN+rVV10", "starting_structure": "a calculated one from the Materials Project"}, "values": {"has_imaginary_modes": false, "highest_frequency_cm-1": 239, "optical_frequencies_at_gamma_cm-1": [55, 55, 65, 79, 83, 83, 134, 169, 169, 169, 182, 184, 195, 195, 197, 197, 215, 218], "highest_longitudinal_frequency_at_gamma_cm-1": 237, "frequencies_at_zone_boundary_cm-1": {"q = (1/2, 1/2, 0)": [29, 35, 41, 42, 52, 57, 63, 87, 96, 156, 159, 162, 172, 184, 189, 193, 194, 194, 206, 215, 225], "q = (1/2, 0, 1/2)": [36, 47, 54, 58, 68, 71, 75, 79, 81, 135, 150, 164, 165, 189, 189, 200, 202, 203, 207, 217, 218], "q = (0, 0, 1)": [40, 40, 45, 45, 55, 62, 68, 80, 80, 141, 157, 174, 174, 185, 191, 192, 192, 200, 200, 210, 239]}, "dispersion_cm-1": {"(ζ, 0, 0)": {"ζ = 0": [0, 0, 0, 55, 56, 65, 79, 83, 84, 134, 169, 169, 177, 182, 184, 195, 197, 197, 215, 218, 225], "ζ = 1/4*": [26, 32, 40, 56, 64, 66, 70, 80, 86, 133, 159, 169, 170, 185, 188, 198, 199, 201, 210, 216, 224], "ζ = 1/2*": [39, 45, 47, 61, 68, 74, 75, 77, 81, 136, 149, 164, 165, 187, 190, 199, 204, 205, 207, 213, 220], "ζ = 3/4*": [41, 48, 49, 56, 56, 65, 71, 81, 82, 142, 149, 168, 170, 186, 186, 196, 199, 203, 208, 211, 228], "ζ = 1": [40, 40, 45, 45, 55, 62, 68, 80, 80, 141, 157, 174, 174, 185, 191, 192, 192, 200, 200, 210, 239]}, "(ζ, ζ, 0)": {"ζ = 0": [0, 0, 0, 55, 56, 65, 79, 83, 84, 134, 169, 169, 177, 182, 184, 195, 197, 197, 215, 218, 225], "ζ = 1/8*": [15, 22, 34, 55, 63, 63, 74, 79, 87, 133, 166, 166, 174, 184, 187, 196, 197, 199, 212, 217, 225], "ζ = 1/4*": [26, 41, 49, 53, 61, 67, 68, 74, 90, 136, 161, 164, 171, 184, 189, 196, 198, 204, 208, 213, 224], "ζ = 3/8*": [30, 42, 49, 49, 52, 59, 62, 85, 93, 145, 161, 167, 168, 186, 187, 194, 196, 199, 206, 214, 224], "ζ = 1/2": [29, 35, 41, 42, 52, 57, 63, 87, 96, 156, 159, 162, 172, 184, 189, 193, 194, 194, 206, 215, 225]}, "(0, 0, ζ)": {"ζ = 0": [0, 0, 0, 55, 55, 65, 83, 83, 86, 134, 169, 169, 174, 182, 184, 195, 195, 197, 197, 218, 237], "ζ = 1/4*": [13, 13, 21, 55, 55, 64, 83, 83, 84, 134, 170, 170, 171, 184, 185, 195, 195, 198, 198, 217, 237], "ζ = 1/2*": [25, 25, 40, 53, 53, 60, 79, 81, 81, 137, 166, 172, 172, 185, 187, 194, 194, 199, 199, 214, 238], "ζ = 3/4*": [35, 35, 49, 49, 54, 56, 73, 80, 80, 140, 160, 173, 173, 185, 189, 193, 193, 200, 200, 211, 239], "ζ = 1": [40, 40, 45, 45, 55, 62, 68, 80, 80, 141, 157, 174, 174, 185, 191, 192, 192, 200, 200, 210, 239]}}, "density_of_states": {"bin_width_cm-1": 20, "percent_of_modes": [0, 6, 16, 14, 6, 0, 3, 6, 10, 19, 15, 4]}, "mean_frequency_cm-1": 132, "mean_frequency_by_element_cm-1": {"Cd": 100, "In": 125, "Se": 145}, "debye_temperature_of_the_mean_frequency_K": 254, "widest_gap_cm-1": 30, "branch_groups": [{"branches": 9, "range_cm-1": [0, 103], "kinetic_energy_percent": {"Se": 43, "In": 36, "Cd": 21}}, {"branches": 12, "range_cm-1": [133, 239], "kinetic_energy_percent": {"Se": 68, "In": 23}}], "zero_point_energy_meV_per_atom": 24.6, "vibrational_free_energy_meV_per_atom": {"50 K": 23, "100 K": 17, "200 K": -9, "298 K": -46, "600 K": -204, "1000 K": -472}, "vibrational_entropy_J_per_K_mol_atoms": {"50 K": 7.3, "100 K": 17.2, "200 K": 31.6, "298 K": 40.9, "600 K": 58.0, "1000 K": 70.6}, "isochoric_heat_capacity_J_per_K_mol_atoms": {"50 K": 10.4, "100 K": 18.1, "200 K": 22.8, "298 K": 23.9, "600 K": 24.7, "1000 K": 24.8}, "isochoric_specific_heat_at_298_K_J_per_g_K": 0.254, "mean_on_site_force_constant_N_per_m": {"Cd": 89, "In": 140, "Se": 115}, "rms_displacement_along_one_axis_at_298_K_Å": {"Cd": 0.137, "In": 0.119, "Se": 0.118}, "rms_displacement_along_one_axis_at_0_K_Å": {"Cd": 0.047, "In": 0.042, "Se": 0.046}, "rms_displacement_by_axis_at_298_K_Å": {"Cd": {"c": 0.13, "perpendicular to c": 0.141}, "In": {"c": 0.126, "perpendicular to c": 0.115}, "Se": {"c": 0.117, "perpendicular to c": 0.119}}}, "ground_state": {"method": "r²SCAN+rVV10", "program": "dft", "energy_above_hull_meV_per_atom": 0, "magnetic_order": "none"}, "notes_on_the_results": {"notes": ["The zone's boundary is listed only where a wave doubles the cell. The softest mode there has 41% of its kinetic energy on Se, 33% on Cd and 26% on In. Cd moves furthest."]}, "run_times": {"this_property": ["r²SCAN+rVV10 single point, 9 runs (7 atoms, 128 k-points): 15 to 28 s each on 4 vCPUs (AMD EPYC), summing to 3.7 min.", "r²SCAN+rVV10 single point, 21 runs (14 atoms, 64 k-points): 14 to 22 s each on 16 vCPUs (AMD EPYC), summing to 6.2 min.", "r²SCAN DFPT permittivity and Born charges with their ground state (7 atoms, 147 k-points, further k-points of its own for the field's response): 3.1 min on 4 vCPUs (Intel Xeon Platinum 8259CL).", "phonopy, phonon spectrum and thermal properties from given force constants (7 atoms): 2 s on 4 vCPUs (AMD EPYC).", "phonopy, phonon density of states from given force constants (7 atoms): 2 s on 4 vCPUs (AMD EPYC).", "phonopy, phonon dispersion from given force constants (7 atoms): 2 s on 4 vCPUs (AMD EPYC).", "Together these used 2.1 vCPU-hours."]}}